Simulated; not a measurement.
{"formula": "BaMgAl", "space_group": "C2/m", "property": "relaxed structure and formation energy", "method": {"name": "r²SCAN", "program": "dft", "known_error": "On alloys and other crystals with few anions or none in our tests, it missed measured formation enthalpies by 0.05 eV per atom and volumes by 1.5% on average. Its competing phases and elements may have used any of our builds. Put on one zero, their energies agreed within 0.13 meV per atom in nine of ten, but about one magnetic run in fifty ended in another state."}, "notes": ["A learned potential took the relaxation's first steps, and DFT finished it. No distortion of lower symmetry was looked for, except any that an order of spins or orbitals brings, so the crystal may be unstable against one.", "The hull is built from a list of measured and predicted phases of these elements, in the same method. Most of those were relaxed by a learned potential and then loosely by DFT, which in a few left the potential's cell as it was.", "The states at the Fermi level are averaged over about 0.1 eV.", "The formation energy is relative to bcc Ba, hcp Mg and fcc Al.", "Our list of phases has no other structure of this formula, so none was compared."], "caution": "Some of these results are doubtful; see the notes after them.", "structure": {"cell": {"a": 14.144, "b": 4.469, "c": 6.545, "beta": 99.4}, "sites": [["Ba", "4i", 0.1185, 0, 0.3439], ["Mg", "4i", 0.4085, 0, 0.1407], ["Al", "4i", 0.2251, 0, 0.8839]], "relaxed_in": "r²SCAN", "before_relaxation": {"source": "a calculated one from the Alexandria database", "space_group": "C2/m", "cell": {"a": 14.282, "b": 4.48, "c": 6.456, "beta": 99.89}, "sites": [["Ba", "4i", 0.1158, 0, 0.3393], ["Mg", "4i", 0.408, 0, 0.1565], ["Al", "4i", 0.2257, 0, 0.8822]]}}, "values": {"formation_energy_eV_per_atom": -0.117, "energy_above_hull_meV_per_atom": 90, "cohesive_energy_eV_per_atom": 2.56, "band_gap_eV": 0.0, "states_at_fermi_level_per_eV_per_atom": 0.66, "unenhanced_sommerfeld_coefficient_mJ_per_K2_per_mol_of_atoms": 1.55, "density_g_per_cm3": 3.07, "volume_Å3_per_atom": 34.01, "magnetic_order": "ferromagnetic", "kind_of_order_is_decided_in_this_method": false, "net_moment_μB_per_formula_unit": 0.36, "dimensions_of_bonding": 3, "is_polar": false, "nearest_neighbours_Å": {"Al–Al": 2.73, "Mg–Al": 2.85, "Ba–Al": 3.58}, "neighbours": {"Ba": "4 Al (1 at 3.58, 1 at 3.61 and 2 at 3.63 Å), 7 Mg at 3.78 to 4.51 Å and 5 Ba (1 at 4.20, 2 at 4.47 and 2 at 4.53 Å)", "Mg": "3 Al (1 at 2.85 and 2 at 2.91 Å), 1 Mg at 3.41 Å and 6 Ba (2 at 3.78, 2 at 3.85 and 2 at 4.12 Å)", "Al": "2 Al at 2.73 Å, 3 Mg (1 at 2.85 and 2 at 2.91 Å) and 4 Ba (1 at 3.58, 1 at 3.61 and 2 at 3.63 Å)"}, "lowest_mixture_of_other_formulas": [{"formula": "Ba6Mg23", "space_group": "Fm-3m", "share_of_atoms": 0.42, "formation_energy_eV_per_atom": -0.084, "structure_is_from": "the Materials Project"}, {"formula": "Ba7Al10", "space_group": "R-3m", "share_of_atoms": 0.345, "formation_energy_eV_per_atom": -0.299, "structure_is_from": "the Materials Project"}, {"formula": "Ba4Al5", "space_group": "P6_3/mmc", "share_of_atoms": 0.235, "formation_energy_eV_per_atom": -0.292, "structure_is_from": "the Materials Project"}], "energy_above_that_mixture_meV_per_atom": 90}, "notes_on_the_results": {"notes": ["The magnetic order is undecided, since the lowest states are too close to rank with confidence. DFT often gives a metal weak moments that the real one lacks, so this one's may not be real."]}, "run_times": {"relaxation_and_ground_state": ["The learned potential PET-MAD, first guess at the structure, which DFT may not use (6 atoms): 9 s on 4 vCPUs (AMD EPYC).", "r²SCAN single point, 6 runs (6 atoms): from 9 s (160 k-points, light settings) to 54 s (160 k-points, spin-polarised, light settings) on 4 vCPUs (Intel Xeon), summing to 2.5 min.", "r²SCAN single point, 7 runs: from 6 s (12 atoms, 80 k-points, spin-polarised, light settings) to 37 s (12 atoms, 96 k-points, spin-polarised, light settings) on 16 vCPUs, summing to 2.5 min.", "r²SCAN relaxation, 3 runs (6 atoms): from 6 s (200 k-points, 7 steps) to 17 s (200 k-points, spin-polarised, 5 steps) on 16 vCPUs (Intel Xeon), summing to 38 s.", "r²SCAN single point with band energies (6 atoms, 540 k-points, bands at 320 k-points, spin-polarised): 27 s on 16 vCPUs (Intel Xeon).", "Together these used 68 vCPU-minutes."]}}